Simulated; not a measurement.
{"formula": "K2MgZr2S6", "space_group": "C2/m", "property": "relaxed structure and formation energy", "method": {"name": "r²SCAN+rVV10", "program": "dft"}, "notes": ["A learned potential took the relaxation's first steps, and DFT finished it. No distortion of lower symmetry was looked for, except any that an order of spins or orbitals brings, so the crystal may be unstable against one.", "The hull is built from a list of measured and predicted phases of these elements, in the same method. Most of those were relaxed by a learned potential and then loosely by DFT, which in a few left the potential's cell as it was.", "In our tests the cohesive energies of 22 transition metals missed by 0.4 eV per atom on average, and a compound carries its elements' errors in proportion.", "A label such as S1 counts that element's sites, in the structure's order.", "Our list of phases has no other structure of this formula, so none was compared.", "The gap in r²SCAN+rVV10 is typically 20 to 30% too narrow, by our tests."], "values": {"formation_energy_eV_per_atom": -1.786, "energy_above_hull_meV_per_atom": 0, "cohesive_energy_eV_per_atom": 4.88, "band_gap_eV": 1.93, "gap_is_direct": false, "least_direct_gap_eV": 2.36, "density_g_per_cm3": 2.94, "volume_Å3_per_atom": 24.48, "magnetic_order": "none", "dimensions_of_bonding": 3, "is_polar": false, "nearest_neighbours_Å": {"Zr–S": 2.57, "Mg–S": 2.62, "K–S": 3.13}, "neighbours": {"K": "6 S (2 at 3.13 and 4 at 3.14 Å)", "Mg": "6 S at 2.62 Å [MgS₆ octahedron, angles 87 to 93°]", "Zr": "6 S (4 at 2.57 and 2 at 2.58 Å) [ZrS₆ octahedron]", "S1": "2 Zr at 2.57 Å, 1 Mg at 2.62 Å and 2 K at 3.14 Å", "S2": "2 Zr at 2.57 and 2.58 Å, 1 Mg at 2.62 Å and 2 K at 3.13 and 3.14 Å"}, "shortest_distances_of_other_pairs_Å": {"K–K": 3.69, "Mg–Zr": 3.74, "Zr–Zr": 3.74}, "lowest_mixture_of_other_formulas": [{"formula": "K2Zr2S5", "space_group": "P2_1/m", "share_of_atoms": 0.818, "formation_energy_eV_per_atom": -1.769, "structure_is_from": "our own calculations"}, {"formula": "MgS", "space_group": "Fm-3m", "share_of_atoms": 0.182, "formation_energy_eV_per_atom": -1.699, "structure_is_from": "the Materials Project"}], "energy_above_that_mixture_meV_per_atom": -30}, "structure": {"cell": {"a": 6.472, "b": 11.231, "c": 7.705, "beta": 105.94}, "sites": [["K", "4g", 0, 0.1643, 0], ["Mg", "2c", 0, 0, 0.5], ["Zr", "4h", 0, 0.3334, 0.5], ["S", "4i", 0.277, 0, 0.3071], ["S", "8j", 0.2329, 0.1696, 0.693]], "relaxed_in": "r²SCAN+rVV10", "before_relaxation": {"source": "a calculated one from the Alexandria database", "space_group": "C2/m", "cell": {"a": 6.515, "b": 11.333, "c": 7.835, "beta": 105.85}, "sites": [["K", "4g", 0, 0.1646, 0], ["Mg", "2c", 0, 0, 0.5], ["Zr", "4h", 0, 0.3335, 0.5], ["S", "4i", 0.2769, 0, 0.3097], ["S", "8j", 0.2325, 0.1702, 0.6909]]}}, "notes_on_the_results": {"notes": ["Through its 6 S, Mg shares edges with 6 Zr. Through its 6 S, Zr shares edges with 3 Mg and 3 Zr. That count leaves out K.", "The formation energy is relative to bcc K, hcp Mg, ω-Zr (lower in r²SCAN+rVV10 than its usual form) and orthorhombic S₈.", "The relaxed crystal is itself among the listed phases, one from Alexandria.", "No moments survive from a start with parallel spins.", "The band gap is indirect, from Γ to the zone-boundary point k = (0, 1, 0). The least direct gap lies at the zone-boundary point k = (0.5, 0.5, −0.5). Here k is in the reciprocal axes of the conventional cell."], "on_the_method": {"known_error": "On compounds with a large volume per atom in our tests, it missed measured formation enthalpies by 0.06 eV per atom and volumes by 1.7% on average. Its competing phases and elements may have used any of our builds. Put on one zero, their energies agreed within 0.13 meV per atom in nine of ten, but about one magnetic run in fifty ended in another state."}}, "run_times": {"relaxation_and_ground_state": ["The learned potential PET-MAD, first guess at the structure, which DFT may not use (11 atoms): 9 s on 4 vCPUs (AMD EPYC).", "r²SCAN+rVV10 single point (11 atoms, 40 k-points, spin-polarised): 12 s on 4 vCPUs (AMD EPYC).", "r²SCAN+rVV10 single point (11 atoms, 180 k-points): 9 s on 16 vCPUs (AMD EPYC).", "r²SCAN+rVV10 relaxation (11 atoms, 40 k-points, 5 steps): 9 s on 16 vCPUs (AMD EPYC).", "r²SCAN+rVV10 single point with band energies, 2 runs (11 atoms, 40 k-points): 6 s (bands at 45 k-points) and 7 s (bands at 108 k-points) on 16 vCPUs (AMD EPYC).", "Together these used 9.7 vCPU-minutes."]}}